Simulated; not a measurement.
{"formula": "RbDyO2", "space_group": "R-3m", "property": "lattice thermal conductivity", "of": {"temperature_K": 600}, "method": {"name": "the phonons' Boltzmann equation with three-phonon, four-phonon and isotope scattering, and wave-like tunnelling between branches, on forces from r²SCAN", "program": "Our DFT code, phono3py 4.13 and FourPhonon 1.3, with our own scripts for the force constants", "known_error": "In our test of r²SCAN near 300 K on 7 crystals with such strongly damped phonons, it was typically a factor of 1.4 from the measured value, and mostly too low."}, "notes": ["The conductivity is a mean over directions, for the perfect lattice as it is at 0 K, whether or not that survives to this temperature.", "The force constants were fitted to the forces in 108 randomly displaced supercells, with Born charges found by perturbation theory in our DFT code with r²SCAN.", "The strongest bonds set the cubic forces' share, which says little of a loosely held atom.", "The carriers' medians are weighted by the heat that each mode carries, and that of the free path needn't be the product of the other two. These medians follow whichever modes still carry the heat, so more scattering can raise them.", "The carriers' speed along a direction is only its part that way, and the figures that name no direction are of the mean.", "Branches are counted from the lowest at each wavevector.", "The phonons' mesh has 3,969 wavevectors, and a listed mode's share of the heat is that of all its equivalent wavevectors together. The modes nearest Γ also stand for the longer waves that the mesh misses, so their shares, and those of the lowest frequencies, depend on the mesh. The four-phonon rates are sampled at random, so the lifetime and share of a mode that is scattered mostly that way can be far off.", "Tunnelling between branches is in the conductivity, and is left out of the shares of the heat and of the medians.", "The 4f levels of Dy, which scatter phonons and hold heat in a real crystal, are left out.", "Wavevectors q are in the reciprocal axes of the conventional cell.", "Our tests of these vibrations against measurement had no crystal with a partly filled 4f shell in the core.", "The remaining notes are on the crystal's structure and ground state.", "Dy is calculated as trivalent, with its 4f electrons held in the core, so their moment and levels are left out. Its PAW file is pslibrary's, regenerated with an added f projector that was set by agreement with VASP.", "The gap in r²SCAN is usually too narrow, but the 4f levels that are left out, above all Pr's and Tb's, can really lie inside a wide gap, and make the real one narrower still."], "caution": "Some of these results are doubtful; see the notes after them.", "values": {"conductivity_W_per_m_K": 3.5, "conductivity_by_axis_W_per_m_K": {"a": 4.3, "b": 4.3, "c": 2.0}, "isotopically_pure_conductivity_W_per_m_K": 3.6, "conductivity_in_100_nm_grains_W_per_m_K": 3.0, "conductivity_by_axis_within_one_100_nm_grain_W_per_m_K": {"a": 3.7, "b": 3.7, "c": 1.7}, "frequency_below_which_heat_is_carried_in_100_nm_grains_cm-1": {"50%": 90, "90%": 179}, "percent_of_heat_by_the_lowest_three_branches_in_100_nm_grains": 52, "lattice_thermal_diffusivity_mm2_per_s": 1.5, "isochoric_heat_capacity_MJ_per_m3_K": 2.35, "heat_carriers": {"median_free_path_nm": 8.1, "median_speed_km_per_s": 2.5, "median_lifetime_ps": 3.5, "percent_of_heat_capacity_that_carries_half_the_heat": 3.2}, "heat_carriers_along_the_best_direction": {"median_speed_km_per_s": 2.0, "median_lifetime_ps": 3.2, "percent_of_heat_capacity_that_carries_half_the_heat": 2.3}, "heat_carriers_along_the_worst_direction": {"median_speed_km_per_s": 1.7, "median_lifetime_ps": 5.2, "percent_of_heat_capacity_that_carries_half_the_heat": 0.68}, "frequency_below_which_heat_is_carried_cm-1": {"50%": 83, "90%": 166}, "percent_of_heat_by_frequency_cm-1": {"0 to 50": 27, "50 to 100": 36, "100 to 150": 24, "150 to 200": 6, "200 to 250": 0, "250 to 300": 2, "300 to 350": 2, "over 350": 3}, "percent_of_heat_by_branch": {"1": 15, "2": 21, "3": 21, "4": 11, "5": 17, "6": 7, "7 to 12": 7}, "modes_that_carry_the_most_heat": [{"branch": 3, "at": "q = (1/21, 0, 0)", "equivalent_wavevectors": 6, "frequency_cm-1": 29, "speed_km_per_s": 5.3, "lifetime_ps": 30, "percent_of_heat": 4.2}, {"branch": 2, "at": "q = (1/21, 0, 0)", "equivalent_wavevectors": 6, "frequency_cm-1": 17, "speed_km_per_s": 3.2, "lifetime_ps": 50, "percent_of_heat": 2.5}, {"branch": 1, "at": "q = (1/21, 0, 1/3)", "equivalent_wavevectors": 6, "frequency_cm-1": 20, "speed_km_per_s": 2.7, "lifetime_ps": 59, "percent_of_heat": 2.0}, {"branch": 2, "at": "q = (1/21, 0, 1/3)", "equivalent_wavevectors": 6, "frequency_cm-1": 25, "speed_km_per_s": 3.1, "lifetime_ps": 28, "percent_of_heat": 1.3}, {"branch": 2, "at": "q = (0, 1/21, 1/3)", "equivalent_wavevectors": 6, "frequency_cm-1": 25, "speed_km_per_s": 3.1, "lifetime_ps": 27, "percent_of_heat": 1.2}, {"branch": 3, "at": "q = (0, 1/21, 1/3)", "equivalent_wavevectors": 6, "frequency_cm-1": 34, "speed_km_per_s": 4.4, "lifetime_ps": 11, "percent_of_heat": 1.0}, {"branch": 3, "at": "q = (1/21, 1/21, 1/3)", "equivalent_wavevectors": 12, "frequency_cm-1": 52, "speed_km_per_s": 4.6, "lifetime_ps": 5.8, "percent_of_heat": 0.9}, {"branch": 1, "at": "q = (1/21, 0, 0)", "equivalent_wavevectors": 6, "frequency_cm-1": 12, "speed_km_per_s": 2.2, "lifetime_ps": 34, "percent_of_heat": 0.8}], "heat_capacity_weighted_anharmonic_linewidth_percent_of_frequency": 4.4, "cubic_forces_at_classical_thermal_displacements_percent_of_harmonic": 26, "four_phonon_percent_of_heat_carrying_phonons_scattering": 21, "tunnelling_percent_of_conductivity": 7}, "structure": {"cell": {"a": 3.478, "c": 19.527}, "sites": [["Rb", "3a", 0, 0, 0], ["Dy", "3b", 0, 0, 0.5], ["O", "6c", 0, 0, 0.2253]], "relaxed_in": "r²SCAN", "starting_structure": "a measured one from the Crystallography Open Database"}, "ground_state": {"method": "r²SCAN", "program": "our DFT code", "energy_above_hull_meV_per_atom": 0, "magnetic_order_without_4f_moments": "none"}, "notes_on_the_results": {"notes": ["The conductivity would be 38% higher without four-phonon scattering, and 4% lower in the relaxation-time approximation.", "Our own correction for the longest sound waves, which phono3py's mesh samples poorly, gives 6% of the conductivity.", "The grains' walls are taken to scatter every phonon. The conductivity in grains includes 0.24 W/(m K) of tunnelling, which was calculated again with the walls' scattering added to the modes' widths. The values by axis within one grain include tunnelling.", "Tunnelling isn't calculated again for the mean values without four-phonon scattering and with one isotope of each element, but is held at 0.24 W/(m K).", "By the fitted force constants, the lowest optical mode at Γ is 69 cm⁻¹, moving the atoms mostly perpendicular to c, with 69% of its kinetic energy on Rb and 29% on Dy; and the lowest mode of the waves that double the cell, at q = (0, 0, 3/2), is 42 cm⁻¹, moving the atoms mostly perpendicular to c, with 88% of its kinetic energy on Dy and 12% on O. A mode can be low because its atoms are heavy, so these shares needn't show which atom is held most loosely.", "At 600 K its phonons are strongly damped. Heat then also shifts their frequencies, which is left out, and can change the value by a third or more.", "A separate calculation of its harmonic spectrum, by frozen waves, found no imaginary mode at its own wavevectors."]}, "run_times": {"this_property": ["Drawing of randomly displaced supercells: 1 s on 4 vCPUs (AMD EPYC).", "Our DFT code, r²SCAN single point, 110 runs: from 5 s (16 atoms, 2×2×2 k-mesh) to 24 s (32 atoms, 12 k-points) on 4 vCPUs, summing to 21 min.", "Our DFT code, r²SCAN single point, 2 runs (32 atoms, 18 k-points): 10 to 11 s each on 16 vCPUs (AMD EPYC).", "Our DFT code, r²SCAN DFPT permittivity and Born charges with their ground state (4 atoms, 196 k-points, 256-point k-mesh for the field's response in a reduced basis, 672-point k-mesh for the sum of the electric susceptibility): 94 s on 4 vCPUs (AMD EPYC).", "phono3py and FourPhonon, phonon Boltzmann transport with three-phonon scattering and randomly sampled four-phonon processes, after a fit of force constants to given forces (4 atoms, 3,969 three-phonon q-points): 3.4 min on 16 vCPUs (AMD EPYC).", "Together these used 2.5 vCPU-hours."]}}